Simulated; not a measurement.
{"formula": "Rb2NiCl7", "space_group": "C2/c", "property": "magnetic ground state among collinear orders", "method": {"name": "r²SCAN+U+rVV10 (U = 2.4 eV on Ni)", "program": "dft", "known_error": "On oxides and halides with a U in our tests, it told rightly whether a magnet has a net moment or is an antiferromagnet in 158 of 184, missed measured ordered moments by 0.3 μB on average, and gave an order to 10 of 11 that really have none. Its competing phases and elements may have used any of our builds. Put on one zero, their energies agreed within 0.13 meV per atom in nine of ten, but about one magnetic run in fifty ended in another state."}, "notes": ["The moments are spins alone, and a site's is that within a sphere whose radius is about 0.4 of its atom's shortest bond.", "A label such as Cl1 counts that element's sites, in the structure's order.", "In our tests on five chlorides and bromides, the gap in r²SCAN with a U was up to 1.5 eV too narrow."], "caution": "Some of these results are doubtful; see the notes after them.", "values": {"magnetic_order": "ferromagnetic", "kind_of_order_is_decided_in_this_method": false, "net_moment_μB_per_formula_unit": 1.0, "magnetisation_T": 0.042, "site_moments_μB": {"Ni": 1.12, "Cl1": 0.09, "Cl3": -0.06, "Cl4": -0.04}, "list_of_orders": [{"order": "parallel spins", "energy_meV_per_magnetic_atom": 0}, {"order": "spins opposed in all of the Ni–Ni pairs at 6.98 Å and none at 7.12 Å", "energy_meV_per_magnetic_atom": 0.0}, {"order": "spins opposed in 1/4 of the Ni–Ni pairs at 6.98 Å and half at 7.12 Å", "energy_meV_per_magnetic_atom": 0.3}, {"order": "spins opposed in 3/4 of the Ni–Ni pairs at 6.98 Å and half at 7.12 Å", "energy_meV_per_magnetic_atom": 0.3}]}, "structure": {"cell": {"a": 10.69, "b": 9.399, "c": 11.174, "beta": 100.83}, "sites": [["Rb", "8f", 0.1933, 0.0323, 0.0392], ["Ni", "4e", 0, 0.2777, 0.25], ["Cl", "4e", 0, 0.0296, 0.25], ["Cl", "8f", 0.0048, 0.3357, 0.6588], ["Cl", "8f", 0.0848, 0.2898, 0.4451], ["Cl", "8f", 0.1927, 0.3252, 0.2069]], "relaxed_in": "r²SCAN+U+rVV10 (U = 2.4 eV on Ni)", "starting_structure": "a calculated one from the Alexandria database"}, "ground_state": {"method": "r²SCAN+U+rVV10", "program": "dft", "energy_above_hull_meV_per_atom": 106}, "notes_on_the_results": {"notes": ["By their coarse meshes of k-points, the list's energies can be several meV off.", "The lowest orders that were compared lie within 1 meV per magnetic atom of each other, so in this method the crystal would order only below about 10 K, if at all, unless other pairs of spins couple more strongly.", "The magnetic order is undecided, since the lowest states are too close to rank with confidence. One of them has opposed spins and no net moment, and the values are for another.", "This is the lowest state found from 21 collinear starts. The list's distances and energies, per Ni, are from rougher runs with fewer k-points, on the structure relaxed from parallel spins. With the full k-points, and relaxed only where that promised a gain, the best other state lies within 0.1 meV per Ni of it. The gap depends on the order: in r²SCAN+U+rVV10 and on the same k-points, another state, with opposed spins and no net moment, has a gap that is 0.06 eV wider. In the rougher runs, an opposed order at +0.6 meV per Ni has a gap in r²SCAN+U+rVV10 that is 0.17 eV wider than parallel spins'. The list leaves out further states, from +0.4 up.", "The electrons with a U may settle in several states, and this is the lowest that a search found in this cell."]}}